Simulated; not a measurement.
{"formula": "PdSe2", "space_group": "Pbca", "property": "a first look at the phonon spectrum and its stability", "method": {"name": "harmonic phonons in a learned potential, starting from the crystal as relaxed in r²SCAN+rVV10", "program": "the learned potential PET-OMAD", "settings": {"potential": "PET-OMAD"}, "run_in": "PET-OMAD", "by_quantity": ["standard entropy: PET-OMAD, harmonic, on a structure that the potential relaxed and DFT didn't, at 298 K", "heat capacity: PET-OMAD, harmonic, at constant volume, on a structure that the potential relaxed and DFT didn't, at 298 K", "highest phonon at Γ without LO–TO splitting: PET-OMAD, harmonic, on a structure that the potential relaxed and DFT didn't"], "in_general": "The potential, and not DFT, relaxes the crystal. Force constants come from moving each atom in a supercell. A potential has no electric fields or spins, so the LO–TO splitting is missing. In PET-MAD, 14 of 217 non-magnetic crystals known at room temperature have imaginary modes, and nine in ten of the stable ones' entropies lie within 8% of measured ones (CRC Handbook; Robie and Hemingway, 1995). The potential gives the forces, and no DFT is run. Our own scripts relax the crystal, and find the force constants and frequencies at the calculated wavevectors. phonopy interpolates, and the scripts sum over its modes.", "caveats": ["PET-OMAD learned no dispersion forces, so the low modes that move whole layers, chains or molecules are unsure."]}, "notes": ["Dispersion: every mode's frequency in cm⁻¹ along three lines from Γ, in the reciprocal axes of the conventional cell, up to the wave that doubles the primitive cell. A point with * is interpolated."], "values": {"has_no_imaginary_phonon_by_a_learned_potential": true, "lowest_optical_phonon_at_Γ_(negative_if_imaginary)_by_a_learned_potential_in_cm⁻¹": 57, "highest_phonon_at_Γ_without_the_LO_shift_by_a_learned_potential_in_cm⁻¹": 191, "lowest_phonon_among_the_waves_that_double_the_cell_(negative_if_imaginary)_by_a_learned_potential_in_cm⁻¹": 34, "most_imaginary_phonon_(negative_or_0_if_there_is_none)_by_a_learned_potential_in_cm⁻¹": 0, "top_of_the_phonon_spectrum_by_a_learned_potential_in_cm⁻¹": 197, "mean_phonon_frequency_by_a_learned_potential_in_cm⁻¹": 125, "ratio_of_the_lowest_phonon_gap's_upper_edge_to_its_lower_(1_if_there_is_no_gap)_by_a_learned_potential": 1, "zero-point_energy_by_a_learned_potential_in_meV_per_atom": 23.3, "vibrational_entropy_at_298_K_by_a_learned_potential_in_J/(K·mol_of_atoms)": 40.5, "harmonic_heat_capacity_at_298_K_by_a_learned_potential_in_J/(K·mol_of_atoms)": 24.1}, "structure": {"cell": {"a": 5.772, "b": 5.898, "c": 7.707}, "sites": [["Pd", "4a", 0, 0, 0], ["Se", "8c", 0.1116, 0.1186, 0.4063]], "relaxed_in": "r²SCAN+rVV10", "starting_structure": "a measured one from the Crystallography Open Database"}, "notes_on_the_results": {"notes": ["Harmonic phonons in the learned potential PET-OMAD, which learned PBEsol, from moving each atom in a supercell at least 17 Å across. The potential itself relaxed the crystal, to 19.40 Å³ per atom (11% less than in r²SCAN+rVV10) and space group Pa-3, and every value here is for that structure, which DFT didn't relax. PET-OMAD learned no dispersion forces, so the low modes that move whole layers, chains or molecules are unsure.", "Structure as PET-OMAD, and not DFT, relaxed it: {\"group\": \"Pa-3\", \"cell\": {\"a\": 6.151}, \"sites\": [[\"Pd\", \"4a\", 0, 0, 0], [\"Se\", \"8c\", 0.3852, 0.3852, 0.3852]]} Neighbours: Pd has 6 Se at 2.57 Å [PdSe₆ octahedron, angles 86 to 94°]. Se has 1 Se at 2.45 Å and 3 Pd at 2.57 Å.", "Stability: no mode is imaginary at the wavevectors that were calculated, and the interpolation finds none between them, though it can miss a weak instability to a uniform strain.", "At Γ the optical modes are at 57 (×3), 63, 65 (×2), 81 (×3), 130, 132 (×3), 135 (×3), 136 (×2), 159 (×3), 165, 169 (×3), 170 (×2), 178 (×3) and 191 (×3) cm⁻¹. The whole spectrum's top is 197 cm⁻¹.", "On the zone's boundary, where a wave doubles the cell, the lowest mode at each point is 34 cm⁻¹ at X, 54 cm⁻¹ at M and 67 cm⁻¹ at R. The softest has 55% of its kinetic energy on Se and 45% on Pd, and moves the atoms mostly across the wavevector.", "The spectrum has no gap wider than 6 cm⁻¹.", "The mean frequency is 125 cm⁻¹. By element it is 104 for Pd and 136 for Se. At 298 K the root-mean-square displacement along one axis is 0.119 Å for Pd and 0.111 Å for Se.", "The zero-point energy is 23.3 meV per atom, and the vibrational free energy, with it, is −46 meV per atom at 298 K, −202 at 600 K and −470 at 1000 K. At 298 K the entropy is 40.5 and the heat capacity at constant volume 24.1 J/(K·mol of atoms), which is 97% of 3R. These leave out anharmonicity, thermal expansion and any part of the electrons or spins.", "Along (ζ, 0, 0), ζ = 0: 0 (×3), 57 (×3), 63, 65 (×2), 81 (×3), 130, 132 (×3), 135 (×3), 136 (×2), 159 (×3), 165, 169 (×3), 170 (×2), 178 (×3), 191 (×3); ζ = 1/4*: 16, 19, 49, 54, 57, 59, 64, 66, 68, 77, 80, 82, 115, 117, 119, 128, 136, 138, 140, 143, 148, 158, 160, 161, 164, 169, 169, 170, 170, 174, 174, 178, 178, 193, 194, 194; ζ = 1/2: 34 (×2), 38 (×2), 67 (×2), 70 (×2), 80 (×2), 87 (×2), 103 (×2), 108 (×2), 140 (×2), 146 (×2), 156 (×2), 160 (×2), 163 (×2), 169 (×2), 175 (×2), 177 (×2), 187 (×2), 195 (×2).", "Along (ζ, ζ, 0), ζ = 0: as above; ζ = 1/4*: 25, 33, 53, 58, 60, 61, 62, 67, 74, 75, 80, 81, 109, 112, 116, 119, 134, 135, 144, 144, 149, 157, 158, 162, 162, 168, 171, 172 (×2), 174, 175, 175, 179, 195 (×2), 195; ζ = 1/2: 54 (×4), 66 (×4), 88 (×4), 97 (×4), 131 (×4), 156 (×4), 172 (×4), 174 (×4), 194 (×4).", "Along (ζ, ζ, ζ), ζ = 0: as above; ζ = 1/4: 36 (×2), 57, 57 (×2), 63, 68 (×2), 74, 81 (×2), 81, 107 (×2), 110, 119, 127 (×2), 141 (×2), 151, 157 (×2), 163, 167 (×2), 171, 173, 173 (×2), 175 (×2), 181, 196 (×3); ζ = 1/2: 67 (×4), 71 (×4), 77 (×4), 106 (×4), 108 (×4), 157 (×4), 170 (×4), 174 (×4), 195 (×4)."]}, "run_times": {"this_calculation": ["The learned potential PET-OMAD, relaxation, and finite-displacement phonons in a supercell (192 atoms, 72 displacements): 58 s on 4 vCPUs (AMD EPYC).", "phonopy, phonon spectrum and thermal properties from given force constants (12 atoms): 2 s on 4 vCPUs (AMD EPYC).", "phonopy, phonon dispersion from given force constants (12 atoms): 2 s on 4 vCPUs (AMD EPYC).", "Together these used 4.1 vCPU-minutes."]}}